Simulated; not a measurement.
{"formula": "Na8Sn4O11", "space_group": "P1", "property": "orbital make-up of the electronic states", "method": {"name": "r²SCAN, with Löwdin's projections of the states", "program": "our DFT code", "known_error": "In our tests on 61 crystals, our DFT code and VASP agreed within 0.05 eV on a centre and 1 point on a share nine times in ten, but another choice of orbitals often changes a share by 10 to 60% of itself, and typically moves a centre by 0.1 eV, or by 0.3 for an early metal's d and 0.7 for a metal's p."}, "notes": ["Our DFT code projects the states on free atoms' orbitals, made orthogonal by Löwdin's method, and our own script averages over energy, so counts and shares are approximate.", "A shell's centre is the mean energy of the middle 80% of its filled states, over all its element's atoms, and its marks are the means around their 10% and 90% points. Its count includes its share of the bonds, so a formally empty shell has one too.", "What a shell has below the lowest energy that is counted, as in the 2s bands of N, O and F, is left out, so its count can be short.", "Energies are from the valence-band top, and states are counted down to −12 eV, or −17 for Sn 5s. A shell may have gaps between its marks, so its centre is a mean and needn't be a level. Weight in a distant band can pull a mark far out, and the centre too.", "The shares of the highest filled and the lowest empty state are means over any states that are degenerate with them. Those within 0.3 eV can differ, since a flatter band nearby can outweigh that state.", "The rest of the states lies in shells that aren't named, such as most elements' outer s, or in no orbital, as between the atoms. Most metals' empty p shells aren't projected on, so their neighbours' counts and shares take in part of that weight.", "These states are calculated without spin–orbit coupling, which would split Sn 5p.", "The remaining notes are on the crystal's structure and ground state.", "The gap of an oxide of Zn, Cd, In or tetravalent Sn in r²SCAN is often half the real one."], "values": {"filled_shells": {"Sn 5s": {"electrons_per_atom": 0.8, "centre_eV": -7.46, "lower_mark_eV": -8.2, "upper_mark_eV": -4.3}, "Sn 5p": {"electrons_per_atom": 1.1, "centre_eV": -4.75, "lower_mark_eV": -5.7, "upper_mark_eV": -1.8}, "O 2p": {"electrons_per_atom": 5.1, "centre_eV": -3.52, "lower_mark_eV": -6.1, "upper_mark_eV": -2.4}}, "shares_within_0.3_eV_of_the_valence_band_top_percent": {"O 2p": 51, "Sn 5p": 25, "Sn 5s": 12, "the rest": 12}, "shares_within_0.3_eV_of_the_conduction_band_bottom_percent": {"Sn 5s": 36, "O 2p": 33, "Sn 5p": 11, "the rest": 20}, "shares_of_the_highest_filled_state_percent": {"O 2p": 51, "Sn 5p": 27, "Sn 5s": 14, "the rest": 8}, "shares_of_the_lowest_empty_state_percent": {"Sn 5s": 34, "O 2p": 33, "Sn 5p": 10, "the rest": 23}}, "structure": {"cell": {"a": 5.508, "b": 5.779, "c": 9.652, "alpha": 106.75, "beta": 90.25, "gamma": 99.29}, "sites": [["Na", "1a", 0, 0, 0], ["Na", "1a", 0.0059, 0.0171, 0.3182], ["Na", "1a", 0.2583, 0.496, 0.2487], ["Na", "1a", 0.4916, 0.0051, 0.1729], ["Na", "1a", 0.5106, 0.0012, 0.8315], ["Na", "1a", 0.5272, 0.0142, 0.5033], ["Na", "1a", 0.7488, 0.4992, 0.7521], ["Na", "1a", 0.9852, 0.004, 0.681], ["Sn", "1a", 0.2447, 0.4941, 0.5858], ["Sn", "1a", 0.2524, 0.5033, 0.9191], ["Sn", "1a", 0.7514, 0.5026, 0.0867], ["Sn", "1a", 0.771, 0.514, 0.4242], ["O", "1a", 0.1054, 0.7169, 0.1061], ["O", "1a", 0.1504, 0.7131, 0.7901], ["O", "1a", 0.3464, 0.2894, 0.7159], ["O", "1a", 0.3993, 0.29, 0.0303], ["O", "1a", 0.4123, 0.2953, 0.4007], ["O", "1a", 0.5927, 0.7204, 0.6082], ["O", "1a", 0.604, 0.7136, 0.973], ["O", "1a", 0.6549, 0.7175, 0.2867], ["O", "1a", 0.851, 0.291, 0.2133], ["O", "1a", 0.8999, 0.2908, 0.9013], ["O", "1a", 0.9013, 0.2643, 0.5349]], "relaxed_in": "r²SCAN", "starting_structure": "a calculated one from the Open Quantum Materials Database"}, "ground_state": {"method": "r²SCAN", "program": "our DFT code", "energy_above_hull_meV_per_atom": 53, "magnetic_order": "none"}, "run_times": {"this_property": ["Our DFT code, r²SCAN single point with density of states (23 atoms, 75 k-points, 600-point k-mesh for the density of states): 2.9 min on 16 vCPUs (Intel Xeon)."]}}